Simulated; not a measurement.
{"formula": "V3WIr4", "space_group": "Cmmm", "property": "orbital make-up of the electronic states", "method": {"name": "r²SCAN, with Löwdin's projections of the states", "program": "our DFT code", "known_error": "In our tests on 61 crystals, our DFT code and VASP agreed within 0.05 eV on a centre and 1 point on a share nine times in ten, but another choice of orbitals often changes a share by 10 to 60% of itself, and typically moves a centre by 0.1 eV, or by 0.3 for an early metal's d and 0.7 for a metal's p."}, "notes": ["Our DFT code projects the states on free atoms' orbitals, made orthogonal by Löwdin's method, and our own script averages over energy, so counts and shares are approximate.", "A shell's centre is the mean energy of the middle 80% of its filled states, over all its element's atoms, and its marks are the means around their 10% and 90% points. Its count includes its share of the bonds, so a formally empty shell has one too.", "Energies are from the Fermi level, and states are counted down to −12 eV, or −17 for V 3d and W 5d. A shell may have gaps between its marks, so its centre is a mean and needn't be a level. Weight in a distant band can pull a mark far out, and the centre too.", "Densities of states are of both spins, and are converged to about 5%, except beside narrow peaks and in dips. Those at the Fermi level are averaged over about 0.1 eV, so beside a steep edge they take in its tail.", "The rest of the states lies in shells that aren't named, such as most elements' outer s, or in no orbital, as between the atoms. Most metals' empty p shells aren't projected on, so their neighbours' counts and shares take in part of that weight.", "These states are calculated without spin–orbit coupling, which would split Ir 5d and W 5d."], "caution": "The crystal's structure or ground state is in some doubt; see the notes after the results.", "values": {"filled_shells": {"V 3d": {"electrons_per_atom": 3.8, "centre_eV": -2.21, "lower_mark_eV": -5.3, "upper_mark_eV": -0.3}, "W 5d": {"electrons_per_atom": 4.9, "centre_eV": -3.19, "lower_mark_eV": -6.0, "upper_mark_eV": -0.7}, "Ir 5d": {"electrons_per_atom": 7.9, "centre_eV": -3.62, "lower_mark_eV": -5.8, "upper_mark_eV": -1.2}}, "states_at_the_fermi_level_per_eV_per_atom": 0.74, "mean_states_per_eV_per_atom_in_ranges_from_the_fermi_level": {"−1.5 to 0 eV": 0.98, "−0.3 to 0 eV": 0.77, "0 to 0.3 eV": 0.71, "0 to 1.5 eV": 0.96}, "shares_at_the_fermi_level_percent": {"V 3d": 59, "Ir 5d": 24, "W 5d": 9, "the rest": 9}, "states_at_the_fermi_level_per_eV_per_atom_of_its_element": {"V 3d": 1.16, "W 5d": 0.51, "Ir 5d": 0.35}}, "structure": {"cell": {"a": 7.397, "b": 7.781, "c": 3.89}, "sites": [["V", "2a", 0, 0, 0], ["V", "4j", 0, 0.2637, 0.5], ["W", "2b", 0.5, 0, 0], ["Ir", "4e", 0.25, 0.25, 0], ["Ir", "4h", 0.2354, 0, 0.5]], "relaxed_in": "r²SCAN", "starting_structure": "a calculated one, made by putting other elements into a structure from the Materials Project or the Crystallography Open Database and relaxing it with the learned potential PET-OMat"}, "ground_state": {"method": "r²SCAN", "program": "our DFT code", "energy_above_hull_meV_per_atom": 41, "magnetic_order": "ferromagnetic", "kind_of_order_is_decided_in_this_method": false}, "notes_on_the_results": {"notes": ["Within 1.5 eV of the Fermi level the density of states, per eV and atom and averaged over about 0.1 eV, is highest (1.40) at +1.30 eV. Within 1.5 eV of the Fermi level it is lowest (0.66) at +0.55 eV.", "The remaining notes are on the crystal's structure and ground state.", "The magnetic order is undecided, since the lowest states are too close to rank with confidence. DFT often gives a metal weak moments that the real one lacks, so this one's may not be real."]}, "run_times": {"this_property": ["Our DFT code, r²SCAN single point with density of states (8 atoms, 441 k-points, 2,448-point k-mesh for the density of states, spin-polarised): 48 s on 16 vCPUs (AMD EPYC)."]}}